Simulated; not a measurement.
{"formula": "Y2Zn2Te", "space_group": "P-6m2", "property": "Bader charges", "method": {"name": "r²SCAN, with Bader's analysis of the density", "program": "our DFT code", "known_error": "In our tests on over 100 crystals, our DFT code's and VASP's mean charges of an element differed by 0.01 e in the median, and by about 0.3 e at most, in perchlorates, where our DFT code's match a calculation with all the electrons."}, "notes": ["Sites are numbered by element in the order of the structure's list, and are given only where an element's atoms differ by 0.05 e or more.", "A Bader charge is not an oxidation state: in a salt it's usually smaller, and in an alloy it also counts how the atoms share the space.", "Our own script averages the atoms' charges, and gives any maximum of the density on a bond between two like atoms of a non-metal or metalloid to those atoms.", "Electrons between the atoms, as in an electride, count as an atom's unless the density has a maximum there.", "The values leave out spin–orbit coupling."], "values": {"mean_charges_e": {"Y": 1.69, "Zn": -0.97, "Te": -1.44}, "charges_of_unlike_sites_e": {"Zn1": -0.75, "Zn2": -1.18}, "mean_basin_volumes_Å3": {"Y": 17.2, "Zn": 22.8, "Te": 42.0}}, "structure": {"cell": {"a": 4.256, "c": 7.772}, "sites": [["Y", "2g", 0, 0, 0.241], ["Zn", "1c", "1/3", "2/3", 0], ["Zn", "1e", "2/3", "1/3", 0], ["Te", "1d", "1/3", "2/3", 0.5]], "relaxed_in": "r²SCAN", "starting_structure": "a calculated one from the Open Quantum Materials Database"}, "ground_state": {"method": "r²SCAN", "program": "our DFT code", "energy_above_hull_meV_per_atom": 0, "magnetic_order": "none"}, "run_times": {"this_property": ["Our DFT code, r²SCAN single point with Bader charges (5 atoms, 1,008 k-points): 18 s on 4 vCPUs (AMD EPYC)."]}}